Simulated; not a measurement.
{"formula": "CaTi4N6", "space_group": "Cmcm", "property": "refractive index and optical absorption", "method": {"name": "r²SCAN by independent particles, moved to HSE06's gap, without excitons, local fields, phonons or spin–orbit coupling", "program": "dft", "known_error": "In our tests on 54 crystals with direct gaps over 1.2 eV, it missed the refractive index measured below the gap by 3% on average, while Abbe numbers were about a quarter too high, and absorption near the edge was often only half the measured."}, "notes": ["The onsets share the error of HSE06's gap. In our tests on 150 semiconductors to which it gave 1 to 4 eV, HSE06 missed the measured gap by 0.3 eV on average, and was up to about 1 eV too narrow in ionic ones."], "caution": "Some of these results are doubtful; see the notes after them.", "structure": {"cell": {"a": 2.992, "b": 9.951, "c": 15.671}, "sites": [["Ca", "4c", 0, 0.1512, 0.25], ["Ti", "8f", 0, 0.1045, 0.6378], ["Ti", "8f", 0, 0.3702, 0.5493], ["N", "4a", 0, 0, 0], ["N", "4c", 0, 0.8326, 0.25], ["N", "8f", 0, 0.2629, 0.0818], ["N", "8f", 0, 0.4726, 0.6516]], "relaxed_in": "r²SCAN", "starting_structure": "a calculated one from the Alexandria database"}, "values": {"refractive_index_at_long_wavelengths": 3.4, "electronic_permittivity": 11.5, "refractive_index_at_589_nm": 3.48, "refractive_index_at_589_nm_by_polarisation": {"along a": 3.57, "along b": 3.25, "along c": 3.68}, "birefringence_at_long_wavelengths": 0.314, "birefringence_at_589_nm": 0.438, "abbe_number": null, "onset_of_direct_absorption_at_1_per_μm_eV": 1.51, "onset_above_band_gap_eV": 0.42, "onset_of_direct_absorption_at_10_per_μm_eV": 1.68, "direct_absorption_at_589_nm_per_μm": 14, "efficiency_of_an_ideal_solar_cell_0.5_μm_thick_by_direct_absorption_percent": 21.0}, "ground_state": {"method": "r²SCAN", "program": "dft", "energy_above_hull_meV_per_atom": 0, "magnetic_order": "none"}, "notes_on_the_results": {"notes": ["Every transition is moved up by 0.59 eV, which makes the least direct gap 1.46 eV, as in HSE06. The band gap in HSE06 is 1.09 eV, and without phonons nothing is absorbed between the two.", "The transition across r²SCAN's least direct gap, at Γ, is weak: its Kane energy 2|p|²/m is 0.68 eV, as a mean over polarisations (0.00 along a, 2.0 along b and 0.01 along c). That is summed over the 2 transitions within about 0.03 eV of the lowest. The first transition at that point whose mean Kane energy is 1 eV or more lies 0.28 eV higher.", "Some polarisation reaches 1 per μm at 1.48 eV, and at 1.76 eV all of them do, a spread of 0.28 eV. By axis, it is first reached at 1.53 eV along a, 1.48 eV along b and 1.76 eV along c.", "Up to 8 eV, the mean ε₂, smoothed, has peaks of 7.4 at 1.8 eV, 14 at 3.6 eV, 14 at 4.2 eV and 8.8 at 7.3 eV.", "Light of 589 nm lies above the direct gap, so the index there is the real part of a complex one, which we haven't tested and which can change fast with the wavelength. The mean index rises by 0.2170 from 656 to 486 nm, for an Abbe number of 11.4, which doesn't count, since the crystal absorbs at or near those wavelengths.", "Sunlight (AM1.5G) offers 44.3 mA/cm² above the band gap of 1.09 eV, of which a film 500 nm thick on a mirror, with no reflection at its front, absorbs 28.9 by direct transitions. With only the radiative loss of a perfect absorber with that gap, a film's efficiency would be 21.0%. With so indirect a gap a real film also absorbs with a phonon's help, as silicon does, and could be far more efficient.", "The remaining notes are on the crystal's structure and ground state.", "At its size, the gap in r²SCAN is typically 20 to 40% too narrow, by our tests, and can be under half the real one."]}, "run_times": {"this_property": ["HSE06 single point with band energies (22 atoms, 96 k-points, bands at 2 k-points): 46 s on 16 vCPUs (AMD EPYC).", "r²SCAN single point with independent-particle optics, 2 runs (22 atoms, 160 k-points): 47 s (1 k-point for the optics, 78 empty bands) and 23 min (106 empty bands) on 4 vCPUs (AMD EPYC).", "Together these used 1.8 vCPU-hours."]}}